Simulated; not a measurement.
{"series": "dissociative adsorption, as the site changes (reaction: SiCl₄(g) → SiCl₃* + Cl*; crystal: Si; face: (001)-2×1; cover of the other sites: H; site's atoms: Si and Ge)", "what_changes": "the site", "about": "These values are gathered from the members' own records, and the series may have further members that aren't given here. A pair of members is compared in the methods that have both. The methods disagree on it if two put it in opposite orders, each by more than any stated margin, and it's otherwise too close to tell if one is within that margin. Signs are counted likewise. A percentage is null where the mean size is within the margin. Agreement between methods doesn't show that they're right.", "quantities": [{"quantity": "the barrier from the lowest earlier minimum on the surface to the saddle, in eV", "methods_and_checks": ["Plane-wave PAW DFT on slabs in the DFT code, with no zero-point terms. A learned potential proposed the structures, r²SCAN+rVV10 converged them, and any other method is a single point on those. This sort of step missed our check against measurements. Against 3 measured activation energies of hydrides' and HCl's sticking on Si(001) and Ge(001), with zero-point terms added and the lowest of our mechanisms for each, r²SCAN+rVV10 was off by 0.33 eV on average (98% of their mean size), and too low in each. On the same structures the error was 0.26 eV (77%) in HSE06-D3(BJ), 0.21 eV (62%) in rev-vdW-DF2, 0.19 eV (57%) in RPBE. An apparent activation energy of sticking is only a rough measure of the saddle's energy from the gas. RPBE has no dispersion term, so can put a state that dispersion binds, as it does a large adsorbed molecule, far too high. The methods' agreement is therefore also counted without it."], "members": [{"member": "at neighbouring atoms of two dimers in one row (bare Si and bare Ge)", "r²SCAN+rVV10": 0.38, "HSE06-D3(BJ)": 0.35, "rev-vdW-DF2": 0.17, "RPBE": 0.44}, {"member": "at the two atoms of one dimer (bare Si and bare Ge)", "r²SCAN+rVV10": 0.36, "HSE06-D3(BJ)": 0.35, "rev-vdW-DF2": 0.37, "RPBE": 0.52, "ωB97M-V": 0.41}], "agreement": {"margin": 0.03, "all methods but RPBE": {"on_each_member's_sign": {"agree": 2, "disagree": 0}, "on_each_pair's_order": {"agree": 0, "disagree": 0, "too_close_to_tell": 1}}, "all methods": {"on_each_member's_sign": {"agree": 2, "disagree": 0}, "on_each_pair's_order": {"agree": 0, "disagree": 0, "too_close_to_tell": 1}}, "HSE06-D3(BJ) against r²SCAN+rVV10": {"on_each_member's_sign": {"agree": 2, "disagree": 0}, "on_each_pair's_order": {"agree": 0, "disagree": 0, "too_close_to_tell": 1}, "mean_difference": -0.02, "mean_absolute_difference_as_percent_of_the_mean_size": 5.4, "mean_absolute_difference_in_changes_between_members_as_percent_of_their_mean_size": null}, "rev-vdW-DF2 against r²SCAN+rVV10": {"on_each_member's_sign": {"agree": 2, "disagree": 0}, "on_each_pair's_order": {"agree": 0, "disagree": 0, "too_close_to_tell": 1}, "mean_difference": -0.1, "mean_absolute_difference_as_percent_of_the_mean_size": 29.7, "mean_absolute_difference_in_changes_between_members_as_percent_of_their_mean_size": null}, "RPBE against r²SCAN+rVV10": {"on_each_member's_sign": {"agree": 2, "disagree": 0}, "on_each_pair's_order": {"agree": 0, "disagree": 0, "too_close_to_tell": 1}, "mean_difference": 0.11, "mean_absolute_difference_as_percent_of_the_mean_size": 29.7, "mean_absolute_difference_in_changes_between_members_as_percent_of_their_mean_size": null}}}, {"quantity": "the largest rise on the whole way from the reactants to the products, any desorption included, in eV", "methods_and_checks": ["Plane-wave PAW DFT on slabs in the DFT code, with no zero-point terms. A learned potential proposed the structures, r²SCAN+rVV10 converged them, and any other method is a single point on those. This sort of step missed our check against measurements. Against 3 measured activation energies of hydrides' and HCl's sticking on Si(001) and Ge(001), with zero-point terms added and the lowest of our mechanisms for each, r²SCAN+rVV10 was off by 0.33 eV on average (98% of their mean size), and too low in each. On the same structures the error was 0.26 eV (77%) in HSE06-D3(BJ), 0.21 eV (62%) in rev-vdW-DF2, 0.19 eV (57%) in RPBE. An apparent activation energy of sticking is only a rough measure of the saddle's energy from the gas. RPBE has no dispersion term, so can put a state that dispersion binds, as it does a large adsorbed molecule, far too high. The methods' agreement is therefore also counted without it."], "members": [{"member": "at neighbouring atoms of two dimers in one row (bare Si and bare Ge)", "r²SCAN+rVV10": 0.38, "HSE06-D3(BJ)": 0.35, "rev-vdW-DF2": 0.17, "RPBE": 0.65}, {"member": "at the two atoms of one dimer (bare Si and bare Ge)", "r²SCAN+rVV10": 0.36, "HSE06-D3(BJ)": 0.35, "rev-vdW-DF2": 0.37, "RPBE": 0.72, "ωB97M-V": 0.41}], "agreement": {"margin": 0.03, "all methods but RPBE": {"on_each_member's_sign": {"agree": 2, "disagree": 0}, "on_each_pair's_order": {"agree": 0, "disagree": 0, "too_close_to_tell": 1}}, "all methods": {"on_each_member's_sign": {"agree": 2, "disagree": 0}, "on_each_pair's_order": {"agree": 0, "disagree": 0, "too_close_to_tell": 1}}, "HSE06-D3(BJ) against r²SCAN+rVV10": {"on_each_member's_sign": {"agree": 2, "disagree": 0}, "on_each_pair's_order": {"agree": 0, "disagree": 0, "too_close_to_tell": 1}, "mean_difference": -0.02, "mean_absolute_difference_as_percent_of_the_mean_size": 5.4, "mean_absolute_difference_in_changes_between_members_as_percent_of_their_mean_size": null}, "rev-vdW-DF2 against r²SCAN+rVV10": {"on_each_member's_sign": {"agree": 2, "disagree": 0}, "on_each_pair's_order": {"agree": 0, "disagree": 0, "too_close_to_tell": 1}, "mean_difference": -0.1, "mean_absolute_difference_as_percent_of_the_mean_size": 29.7, "mean_absolute_difference_in_changes_between_members_as_percent_of_their_mean_size": null}, "RPBE against r²SCAN+rVV10": {"on_each_member's_sign": {"agree": 2, "disagree": 0}, "on_each_pair's_order": {"agree": 0, "disagree": 0, "too_close_to_tell": 1}, "mean_difference": 0.315, "mean_absolute_difference_as_percent_of_the_mean_size": 85.1, "mean_absolute_difference_in_changes_between_members_as_percent_of_their_mean_size": null}}}, {"quantity": "the saddle's energy from the gas, in eV", "methods_and_checks": ["Plane-wave PAW DFT on slabs in the DFT code, with no zero-point terms. A learned potential proposed the structures, r²SCAN+rVV10 converged them, and any other method is a single point on those. This sort of step missed our check against measurements. Against 3 measured activation energies of hydrides' and HCl's sticking on Si(001) and Ge(001), with zero-point terms added and the lowest of our mechanisms for each, r²SCAN+rVV10 was off by 0.33 eV on average (98% of their mean size), and too low in each. On the same structures the error was 0.26 eV (77%) in HSE06-D3(BJ), 0.21 eV (62%) in rev-vdW-DF2, 0.19 eV (57%) in RPBE. An apparent activation energy of sticking is only a rough measure of the saddle's energy from the gas. RPBE has no dispersion term, so can put a state that dispersion binds, as it does a large adsorbed molecule, far too high. The methods' agreement is therefore also counted without it."], "members": [{"member": "at neighbouring atoms of two dimers in one row (bare Si and bare Ge)", "r²SCAN+rVV10": 0.04, "HSE06-D3(BJ)": -0.14, "rev-vdW-DF2": -0.17, "RPBE": 0.65}, {"member": "at the two atoms of one dimer (bare Si and bare Ge)", "r²SCAN+rVV10": -0.03, "HSE06-D3(BJ)": -0.21, "rev-vdW-DF2": -0.03, "RPBE": 0.72, "ωB97M-V": -0.12}], "agreement": {"margin": 0.03, "all methods but RPBE": {"on_each_member's_sign": {"agree": 0, "disagree": 1, "too_close_to_tell": 1}, "on_each_pair's_order": {"agree": 0, "disagree": 1}}, "all methods": {"on_each_member's_sign": {"agree": 0, "disagree": 2}, "on_each_pair's_order": {"agree": 0, "disagree": 1}}, "HSE06-D3(BJ) against r²SCAN+rVV10": {"on_each_member's_sign": {"agree": 0, "disagree": 1, "too_close_to_tell": 1}, "on_each_pair's_order": {"agree": 1, "disagree": 0}, "mean_difference": -0.18, "mean_absolute_difference_as_percent_of_the_mean_size": 514.3, "mean_absolute_difference_in_changes_between_members_as_percent_of_their_mean_size": 0.0}, "rev-vdW-DF2 against r²SCAN+rVV10": {"on_each_member's_sign": {"agree": 0, "disagree": 1, "too_close_to_tell": 1}, "on_each_pair's_order": {"agree": 0, "disagree": 1}, "mean_difference": -0.105, "mean_absolute_difference_as_percent_of_the_mean_size": 300.0, "mean_absolute_difference_in_changes_between_members_as_percent_of_their_mean_size": 300.0}, "RPBE against r²SCAN+rVV10": {"on_each_member's_sign": {"agree": 1, "disagree": 0, "too_close_to_tell": 1}, "on_each_pair's_order": {"agree": 0, "disagree": 1}, "mean_difference": 0.68, "mean_absolute_difference_as_percent_of_the_mean_size": 1942.9, "mean_absolute_difference_in_changes_between_members_as_percent_of_their_mean_size": 200.0}}}, {"quantity": "the adsorption energy, in eV", "methods_and_checks": ["Plane-wave PAW DFT on slabs in the DFT code, with no zero-point terms. A learned potential proposed the structures, r²SCAN+rVV10 converged them, and any other method is a single point on those. This sort of step missed our check against measurements. Against 3 measured activation energies of hydrides' and HCl's sticking on Si(001) and Ge(001), with zero-point terms added and the lowest of our mechanisms for each, r²SCAN+rVV10 was off by 0.33 eV on average (98% of their mean size), and too low in each. On the same structures the error was 0.26 eV (77%) in HSE06-D3(BJ), 0.21 eV (62%) in rev-vdW-DF2, 0.19 eV (57%) in RPBE. An apparent activation energy of sticking is only a rough measure of the saddle's energy from the gas. RPBE has no dispersion term, so can put a state that dispersion binds, as it does a large adsorbed molecule, far too high. The methods' agreement is therefore also counted without it."], "members": [{"member": "at neighbouring atoms of two dimers in one row (bare Si and bare Ge)", "r²SCAN+rVV10": -0.34, "HSE06-D3(BJ)": -0.49, "rev-vdW-DF2": -0.34, "RPBE": 0.2}, {"member": "at the two atoms of one dimer (bare Si and bare Ge)", "r²SCAN+rVV10": -0.4, "HSE06-D3(BJ)": -0.57, "rev-vdW-DF2": -0.4, "RPBE": 0.2, "ωB97M-V": -0.52}], "agreement": {"margin": 0.03, "all methods but RPBE": {"on_each_member's_sign": {"agree": 2, "disagree": 0}, "on_each_pair's_order": {"agree": 1, "disagree": 0}}, "all methods": {"on_each_member's_sign": {"agree": 0, "disagree": 2}, "on_each_pair's_order": {"agree": 0, "disagree": 0, "too_close_to_tell": 1}}, "HSE06-D3(BJ) against r²SCAN+rVV10": {"on_each_member's_sign": {"agree": 2, "disagree": 0}, "on_each_pair's_order": {"agree": 1, "disagree": 0}, "mean_difference": -0.16, "mean_absolute_difference_as_percent_of_the_mean_size": 43.2, "mean_absolute_difference_in_changes_between_members_as_percent_of_their_mean_size": 33.3}, "rev-vdW-DF2 against r²SCAN+rVV10": {"on_each_member's_sign": {"agree": 2, "disagree": 0}, "on_each_pair's_order": {"agree": 1, "disagree": 0}, "mean_difference": 0.0, "mean_absolute_difference_as_percent_of_the_mean_size": 0.0, "mean_absolute_difference_in_changes_between_members_as_percent_of_their_mean_size": 0.0}, "RPBE against r²SCAN+rVV10": {"on_each_member's_sign": {"agree": 0, "disagree": 2}, "on_each_pair's_order": {"agree": 0, "disagree": 0, "too_close_to_tell": 1}, "mean_difference": 0.57, "mean_absolute_difference_as_percent_of_the_mean_size": 154.1, "mean_absolute_difference_in_changes_between_members_as_percent_of_their_mean_size": 100.0}}}, {"quantity": "the reaction energy, in eV", "methods_and_checks": ["Plane-wave PAW DFT on slabs in the DFT code, with no zero-point terms. A learned potential proposed the structures, r²SCAN+rVV10 converged them, and any other method is a single point on those. This sort of step missed our check against measurements. Against 3 measured activation energies of hydrides' and HCl's sticking on Si(001) and Ge(001), with zero-point terms added and the lowest of our mechanisms for each, r²SCAN+rVV10 was off by 0.33 eV on average (98% of their mean size), and too low in each. On the same structures the error was 0.26 eV (77%) in HSE06-D3(BJ), 0.21 eV (62%) in rev-vdW-DF2, 0.19 eV (57%) in RPBE. An apparent activation energy of sticking is only a rough measure of the saddle's energy from the gas. RPBE has no dispersion term, so can put a state that dispersion binds, as it does a large adsorbed molecule, far too high. The methods' agreement is therefore also counted without it."], "members": [{"member": "at neighbouring atoms of two dimers in one row (bare Si and bare Ge)", "r²SCAN+rVV10": -2.45, "HSE06-D3(BJ)": -2.73, "rev-vdW-DF2": -2.44, "RPBE": -1.6}, {"member": "at the two atoms of one dimer (bare Si and bare Ge)", "r²SCAN+rVV10": -2.36, "HSE06-D3(BJ)": -2.61, "rev-vdW-DF2": -2.16, "RPBE": -1.24, "ωB97M-V": -2.56}], "agreement": {"margin": 0.03, "all methods but RPBE": {"on_each_member's_sign": {"agree": 2, "disagree": 0}, "on_each_pair's_order": {"agree": 1, "disagree": 0}}, "all methods": {"on_each_member's_sign": {"agree": 2, "disagree": 0}, "on_each_pair's_order": {"agree": 1, "disagree": 0}}, "HSE06-D3(BJ) against r²SCAN+rVV10": {"on_each_member's_sign": {"agree": 2, "disagree": 0}, "on_each_pair's_order": {"agree": 1, "disagree": 0}, "mean_difference": -0.265, "mean_absolute_difference_as_percent_of_the_mean_size": 11.0, "mean_absolute_difference_in_changes_between_members_as_percent_of_their_mean_size": 33.3}, "rev-vdW-DF2 against r²SCAN+rVV10": {"on_each_member's_sign": {"agree": 2, "disagree": 0}, "on_each_pair's_order": {"agree": 1, "disagree": 0}, "mean_difference": 0.105, "mean_absolute_difference_as_percent_of_the_mean_size": 4.4, "mean_absolute_difference_in_changes_between_members_as_percent_of_their_mean_size": 211.1}, "RPBE against r²SCAN+rVV10": {"on_each_member's_sign": {"agree": 2, "disagree": 0}, "on_each_pair's_order": {"agree": 1, "disagree": 0}, "mean_difference": 0.985, "mean_absolute_difference_as_percent_of_the_mean_size": 41.0, "mean_absolute_difference_in_changes_between_members_as_percent_of_their_mean_size": 300.0}}}]}